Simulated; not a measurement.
{"formula": "In2Sn2Te5", "space_group": "C2/m", "property": "Mössbauer parameters", "of": {"nucleus": "119Sn"}, "method": {"name": "r²SCAN+rVV10", "program": "dft", "known_error": "In our tests its isomer shifts missed 27 measured ones by 0.12 mm/s on average, and its splittings were typically a quarter off, and too large for tin(II)."}, "notes": ["The parameters are for atoms at rest. Velocities are for the γ ray of 23.87 keV. The splitting has the sign of eQVzz, for the excited level's tabulated quadrupole moment Q of −132 mb (Stone, IAEA, INDC(NDS)-0833, 2021).", "The isomer shift is against CaSnO₃ or SnO₂, from the density at the nucleus by a straight line that is fitted to the measured shifts of 27 sites. How well it ranks similar crystals hasn't been tested.", "Spin–orbit coupling is left out, which can move the gradients at and beside In, Sn and Te. In our tests it moved some heavy elements' by next to nothing, and Bi's in Bi₂Se₃ by over half."], "caution": "The crystal's structure or ground state is in some doubt; see the notes after the results.", "values": {"sites": {"Sn": {"isomer_shift_mm_per_s": 3.46, "quadrupole_splitting_mm_per_s": -0.2, "Vzz_1e21_V_per_m2": 2.42, "asymmetry": 0.34, "Vzz_axis": "at 61° to its shortest bond (to Te)"}}}, "structure": {"cell": {"a": 15.241, "b": 4.433, "c": 11.533, "beta": 123.96}, "sites": [["In", "4i", 0.217, 0, 0.6023], ["Sn", "4i", 0.4007, 0, 0.0739], ["Te", "2a", 0, 0, 0], ["Te", "4i", 0.1829, 0, 0.812], ["Te", "4i", 0.3965, 0, 0.5833]], "relaxed_in": "r²SCAN+rVV10", "starting_structure": "a calculated one from the Alexandria database"}, "ground_state": {"method": "r²SCAN+rVV10", "program": "dft", "energy_above_hull_meV_per_atom": 98, "magnetic_order": "none"}, "notes_on_the_results": {"notes": ["By Löwdin's projections, Sn's valence shell holds 1.85 s and 1.97 p electrons, of which the p orbital along the axis of Vzz holds 0.64 electrons, and the two across it 0.66 each on average. These counts move charge from anions to cations, so they compare only between sites with like neighbours, and to about 0.03 electron. In our tests an imbalance of under 0.2 electron followed the gradient poorly. In a few test crystals an s electron was worth about +3.6 mm/s of shift, and a p electron −0.4.", "The remaining notes are on the crystal's structure and ground state.", "In r²SCAN+rVV10, a gap as narrow as this crystal's is often half the real one, or less."]}, "run_times": {"this_property": ["r²SCAN+rVV10 single point with electric field gradients (9 atoms, 120 k-points): 26 s on 4 vCPUs (AMD EPYC).", "r²SCAN+rVV10 single point (9 atoms, 120 k-points): 38 s on 4 vCPUs (AMD EPYC).", "Together these used 4.3 vCPU-minutes."]}}